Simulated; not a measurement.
{"formula": "ZnSiAs2", "space_group": "I-42d", "property": "relaxed structure and ground state", "method": {"name": "revPBE", "program": "dft", "in_general": "The crystal is relaxed with density functional theory in a plane-wave PAW code, using revPBE, a GGA functional, with spin. DFT starts from a learned potential's guess (PET-MAD or PET-OMat) where that lies near the starting structure, and from the starting structure too where the guess goes far. A few collinear magnetic orders are tried wherever a moment survives, and the relaxation keeps the starting symmetry unless such an order lowers it. All this is at 0 K, for perfectly ordered crystals, without zero-point energy, spin–orbit coupling, a Hubbard U or long-range dispersion forces."}, "values": {"volume_Å3_per_atom": 22.64, "density_g_per_cm3": 4.46, "formation_energy_eV_per_atom": -0.177, "band_gap_eV": 0.83, "least_direct_gap_eV": 0.83, "magnetic_order": "none"}, "structure": {"cell": {"a": 5.71, "c": 11.111}, "sites": [["Zn", "4a", 0, 0, 0], ["Si", "4b", 0, 0, 0.5], ["As", "8d", 0.2641, 0.25, 0.125]], "relaxed_in": "revPBE", "starting_structure": "a calculated one from the Materials Project", "before_relaxation": {"space_group": "I-42d", "cell": {"a": 5.607, "c": 10.939}, "sites": [["Zn", "4a", 0, 0, 0], ["Si", "4b", 0, 0, 0.5], ["As", "8d", 0.2628, 0.25, 0.125]]}}, "notes_on_the_results": {"notes": ["Relaxed ZnSiAs₂: space group I-42d, 8 atoms in the primitive cell, 22.64 Å³ per atom, 4.46 g/cm³", "Neighbours: Zn has 4 As at 2.50 Å [ZnAs₄ tetrahedron]. Si has 4 As at 2.40 Å [SiAs₄ tetrahedron]. As has 2 Si at 2.40 Å and 2 Zn at 2.50 Å. The shortest Zn–Zn distance is 3.98 Å, Zn–Si 3.98 Å and Si–Si 3.98 Å.", "Formation energy: −0.177 eV per atom, from hcp Zn (space group P6_3/mmc), Si (space group Fd-3m) and grey As (space group R-3m).", "Magnetism: no moments survive from a start with parallel spins.", "Band gap (revPBE): 0.83 eV, direct, at Γ."]}, "run_times": {"this_calculation": ["revPBE single point, 3 runs (8 atoms): from 6 s (200 k-points) to 11 s (75 k-points, spin-polarised) on 4 vCPUs (AMD EPYC), summing to 24 s.", "revPBE relaxation, 2 runs (8 atoms): 9 s (5×5×5 k-mesh, 2 steps) and 23 s (75 k-points, 7 steps) on 4 vCPUs (AMD EPYC).", "revPBE single point with band energies, 2 runs (8 atoms, 147 k-points): 9 s (bands at 3 k-points) and 21 s (bands at 70 k-points) on 4 vCPUs (Intel Xeon).", "Together these used 5.7 vCPU-minutes."]}}